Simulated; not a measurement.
{"formula": "Y3ScS6", "space_group": "P2_1/m", "property": "Seebeck coefficient against doping and temperature", "of": {"carriers": "holes"}, "method": {"name": "Boltzmann equation at a constant relaxation time, on r²SCAN's bands with spin–orbit coupling", "program": "The DFT code and BoltzTraP2 26.3.1", "known_error": "In our only tests with gaps over 1 eV in r²SCAN, on three oxides and TiCoSb, whose gaps reach 2.2 eV, it fell short of all 14 measured coefficients, typically by a third. Our checks add no k-points between the lines that a note describes, so a value can occasionally be off by several times what they show, above all where many bands cross near an edge, as in a supercell."}, "notes": ["Each mass is that of one parabolic band with as many holes and the same conductivity or Seebeck coefficient.", "The values without an axis are for grains of all orientations side by side. In so low a symmetry the axes are the conductivity's principal ones, which are found anew at each doping and temperature.", "While one sign of carrier conducts, the coefficient depends on how the relaxation time changes with energy, and not on its length. The second set of values has scattering in proportion to the density of states, which in doped crystals missed measurements by more, nearly always falling short, and sometimes had the wrong sign.", "The highest power factor is sought among the dopings of 10¹⁷ to 10²¹ per cm³ that give the coefficient the carriers' own sign, and leave the Fermi level within 0.5 eV of the gap.", "Doping only moves the Fermi level in the static crystal's bands, which is crude at 10²¹ per cm³. Phonon drag and polarons are left out, and whether the crystal can be so doped or so heated isn't calculated.", "The remaining notes are on the crystal's structure and ground state.", "The gap in r²SCAN is typically 20 to 30% too narrow, by our tests."], "values": {"net_doping_per_cm3": [1e+18, 1e+19, 1e+20, 1e+21], "seebeck_coefficient_microvolt_per_K": {"300 K": [496, 299, 120, 8], "600 K": [573, 375, 183, 31], "900 K": [615, 419, 224, 65]}, "seebeck_coefficient_with_scattering_by_density_of_states_microvolt_per_K": {"300 K": [456, 260, 85, 3], "600 K": [530, 332, 140, 0], "900 K": [570, 374, 178, 12]}, "seebeck_coefficient_by_axis_microvolt_per_K": {"best conducting": {"300 K": [489, 292, 112, 38], "600 K": [558, 360, 165, 75], "900 K": [592, 394, 196, 114]}, "second": {"300 K": [513, 316, 138, -28], "600 K": [607, 409, 219, -19], "900 K": [659, 467, 273, 10]}, "third": {"300 K": [517, 321, 139, 16], "600 K": [601, 403, 210, 38], "900 K": [642, 446, 250, 71]}}, "conductivity_over_relaxation_time_1e18_per_ohm_m_s": {"300 K": [0.037, 0.37, 3.4, 15], "600 K": [0.032, 0.31, 2.9, 15], "900 K": [0.026, 0.26, 2.4, 14]}, "conductivity_over_relaxation_time_by_axis_1e18_per_ohm_m_s": {"best conducting": {"300 K": [0.081, 0.8, 7.2, 18], "600 K": [0.063, 0.63, 5.7, 18], "900 K": [0.047, 0.47, 4.2, 17]}, "second": {"300 K": [0.018, 0.18, 1.9, 18], "600 K": [0.019, 0.19, 1.9, 17], "900 K": [0.018, 0.18, 1.8, 16]}, "third": {"300 K": [0.012, 0.12, 1.3, 10], "600 K": [0.013, 0.13, 1.3, 9.3], "900 K": [0.012, 0.12, 1.1, 8.3]}}, "undoped_seebeck_coefficient_microvolt_per_K": {"600 K": 55, "900 K": -14}, "undoped_seebeck_coefficient_with_scattering_by_density_of_states_microvolt_per_K": {"600 K": 58, "900 K": -45}, "undoped_seebeck_coefficient_by_axis_microvolt_per_K": {"best conducting": {"600 K": 686, "900 K": -438}, "second": {"600 K": -641, "900 K": 403}, "third": {"600 K": 35, "900 K": 138}}, "undoped_conductivity_over_relaxation_time_1e18_per_ohm_m_s": {"600 K": 1.4e-05, "900 K": 0.0016}, "undoped_conductivity_over_relaxation_time_by_axis_1e18_per_ohm_m_s": {"best conducting": {"600 K": 1.9e-05, "900 K": 0.0022}, "second": {"600 K": 1.7e-05, "900 K": 0.002}, "third": {"600 K": 6.3e-06, "900 K": 0.0007}}, "undoped_carriers_of_each_sign_per_cm3": {"600 K": 240000000000000.0, "900 K": 3.1e+16}, "fermi_level_below_the_valence_band_top_eV": {"300 K": [-0.09, -0.03, 0.06, 0.29], "600 K": [-0.23, -0.11, 0.03, 0.28], "900 K": [-0.4, -0.22, -0.02, 0.26]}, "conductivity_mass_in_electron_masses": {"300 K": [0.76, 0.77, 0.82, 1.8], "600 K": [0.89, 0.9, 0.96, 1.9], "900 K": [1.1, 1.1, 1.2, 2.1]}, "seebeck_mass_in_electron_masses": {"300 K": [1.0, 1.0, 0.97, null], "600 K": [0.93, 0.92, 0.89, 0.51], "900 K": [0.87, 0.87, 0.85, 0.74]}, "highest_power_factor_over_relaxation_time_1e10_W_per_m_K2_s": {"300 K": 5.2, "600 K": 9.8, "900 K": 13}, "doping_at_that_power_factor_per_cm3": {"300 K": 6e+19, "600 K": 1e+20, "900 K": 2e+20}, "seebeck_coefficient_at_that_power_factor_microvolt_per_K": {"300 K": 155, "600 K": 174, "900 K": 181}, "gap_of_these_bands_eV": 1.32}, "structure": {"cell": {"a": 10.799, "b": 3.874, "c": 11.169, "beta": 108.26}, "sites": [["Y", "2e", 0.0471, 0.25, 0.1974], ["Y", "2e", 0.4388, 0.25, 0.3343], ["Y", "2e", 0.6845, 0.25, 0.0089], ["Sc", "2e", 0.1538, 0.25, 0.5825], ["S", "2e", 0.1107, 0.25, 0.9585], ["S", "2e", 0.3858, 0.25, 0.56], ["S", "2e", 0.4787, 0.25, 0.1131], ["S", "2e", 0.7447, 0.25, 0.7752], ["S", "2e", 0.8099, 0.25, 0.2633], ["S", "2e", 0.92, 0.25, 0.5908]], "relaxed_in": "r²SCAN", "starting_structure": "a guess, made by putting other elements into another crystal's structure, and relaxing or resizing it with learned potentials"}, "ground_state": {"method": "r²SCAN", "program": "dft", "energy_above_hull_meV_per_atom": 12, "magnetic_order": "none"}, "notes_on_the_results": {"notes": ["The bands have a gap of 1.32 eV, against a gap of 1.33 eV without spin–orbit coupling.", "Within 0.3 eV of their top, the valence bands have maxima at Γ (one valley).", "The sums count the calculated bands' states within 1.2 eV of the band edges, with BoltzTraP2's limit on the Fermi function's argument (fd._FD_XMAX) set to 60. For the second set, our script finds the mean squared velocity at each energy in bins of 0.005 meV, on up to eight randomly shifted k-meshes.", "BoltzTraP2 interpolated the bands from 407 k-points that symmetry leaves distinct, and misses further points near the edges by about 1 meV. The crystal's lattice planes lie up to 10.6 Å apart, so each k-point near a band edge was put on a line of 12 across the zone, at right angles to those planes. As a check, the sums were repeated with lines of half as many, and with a Fourier series that is smoother from one line to the next, each time with other random shifts. That changes the given tables of Seebeck coefficients and conductivities by 2% or less, with a coefficient's size taken as at least 86 μV/K and at most 500. A Seebeck mass is also null where the coefficient is under 10 μV/K in size.", "The undoped values hang on the gap, and the coefficient above all on the assumption that electrons and holes have the same relaxation time. At 600 and 900 K they hold only for a perfect crystal, since a real one's defects can outnumber so few carriers. At 300 K so few carriers cross the gap that they aren't given."]}, "run_times": {"this_property": ["r²SCAN+SOC single point with band energies, 3 runs (20 atoms, 24 k-points): from 15 s (bands at 30 k-points) to 75 s (bands at 85 k-points) on 16 vCPUs, summing to 2.5 min.", "r²SCAN+SOC single point with band energies (20 atoms, 24 k-points, bands at 238 k-points): 97 s on 16 vCPUs (Intel Xeon).", "BoltzTraP2, band interpolation and Boltzmann transport, 3 runs (20 atoms, 13 bands): from 13 s (407 irreducible k-points) to 14 s (350 irreducible k-points) on 4 vCPUs (AMD EPYC), summing to 41 s.", "BoltzTraP2, band interpolation and search for valleys (20 atoms, 13 bands, 175 irreducible k-points): 3 s on 4 vCPUs (AMD EPYC).", "Together these used 68 vCPU-minutes."]}}